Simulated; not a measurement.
{"property": "core-level binding energies and their shifts (XPS)", "surface": "bare Mo(110)", "species": "RuO4 (ruthenium tetroxide), after a reaction on the surface. It is split into ORu (bonded to the surface's Mo) and 3 × O (bonded to the surface's Mo). Within the adsorbate 3 Ru–O bonds opened.", "structure_from": "r²SCAN+rVV10 in our DFT code relaxed it, after a search with a learned potential. That search was for the whole adsorbate and met this product on the way, so other products may lie lower, and the barrier to it wasn't calculated. In that functional it lies at -13.07 eV from the clean slab and the free adsorbate.", "series": ["Core levels of the products of the adsorption of compounds of Ru on bare Mo(110), changing the ligands", "Core levels of the products of the adsorption of RuO4 on the close-packed faces of bare metals, changing the metal", "Core levels of the products of the adsorption of RuO4 on the metals, nitrides and oxides that meet in selective deposition, changing the surface"], "slab": "The slab was cut from the bulk crystal, with 4 atomic layers. The lowest 2 are held at the bulk's places. Here its cell has 64 Mo, Ru and 4 O in all, on 1.12 nm², which makes 0.89 of the added species per nm².", "definition": "A binding energy is the energy that takes one electron out of that atom's core shell, with the other electrons relaxed and the nuclei held, as in the main line of an X-ray photoelectron spectrum (XPS). It counts from the Fermi level. For a shift from a gas, the clean face's work function is added. A shift is this line less the other, so that a positive one is a higher binding energy. Its initial-state part is the change in the depth of the shell's Kohn–Sham level without a hole, and its final-state part is the rest, which is negative where the hole is better screened. Satellites, multiplets and vibrations are left out.", "method": "Plane-wave PAW DFT in VASP 6.6.1, in r²SCAN, RPBE and PBEsol, all on that one structure, with a cutoff of 450 eV, real-space projectors, Gaussian smearing of 0.15 eV, a Γ-centred 3×3 mesh, and the Coulomb kernel cut off across the vacuum. The PAW files are Mo_sv, Ru and O. Each energy is the difference of two self-consistent total energies, with and without the hole (ΔSCF). The hole is spherical and has no spin, and the rest of the core is frozen. The runs have no spin. The electron goes to the Fermi level. Our own classical correction, for a charge and its mirror image with the calculated dipole, takes out the repulsion of the hole's periodic images. Charges are Bader's, from critic2, and count the hole's own. They're only a rough guide to a shift, since a hole makes its atom's basin swell, and the border between two atoms of one element moves easily. So a species' gain of Bader electrons overstates what the hole draws from the slab, most of all where its atom is bonded to the surface. A bond here is a distance within about 0.4 Å of the sum of two covalent radii.", "scale": "The calculation gives only differences, so each functional is made to match one measured line of each element, which no shift depends on: Ru 3d5/2 at 280 eV from the Fermi level in ruthenium (as given by the X-Ray Data Booklet); O 1s at 539.9 eV in H2O gas (as given by Ozaki et al., 2016); Mo 3d5/2 at 227.9 eV from the Fermi level in molybdenum (as given by the X-Ray Data Booklet).", "known_errors": "Our lab check was on faces of metals, clean and with atoms or small molecules. r²SCAN missed 19 measured shifts of the substrate's own top atoms by 0.07 eV on average, or 20% of their mean size (RPBE by 0.06 eV and PBEsol by 0.06 eV), and by 0.1 at most, and had the right sign in 15 of the 15 of 0.2 eV or more. It missed 34 binding energies by 0.20 eV on average, or 0.05% (RPBE by 0.26 eV and PBEsol by 0.27 eV), and by 0.7 at most. In a change of those from one species or surface to another it missed by 0.29 eV, or 23% of the changes' mean size. That met our own marks. It had no case like this one, with such a species on this sort of substrate, so these values' errors may be larger. A transition metal's own line in a compound is less sure: r²SCAN missed 6 measured shifts of Ti, Cr, Fe and Co between gases by 0.45 eV on average, or 18% (HSE06 by 0.30 eV). The scale of Ru is set in a metallic crystal, and carries over to other materials less well. On such scales r²SCAN's binding energies of gases were off from measurements by -0.1 to +0.1 eV for Sn, -1.2 to -0.3 eV for Ti, -1.1 to -0.3 eV for Cr, +0.3 to +0.4 eV for Fe and +0.2 to +0.9 eV for Co (at most 0.3%), and no other element was tested. A distance between such a line and another element's has that error too, and shifts between like compounds should be surer. On the molecules by which we chose the PAW files, r²SCAN's shifts differed on average from those of all-electron PySCF, whose whole core relaxes, by 0.34 eV for Ru (5%; 3 molecules; 0.07 eV in the final-state part alone), 0.03 eV for O (2%; 8 molecules; 0.05 eV in the final-state part alone) and 0.17 eV for Mo (3%; 4 molecules; 0.04 eV in the final-state part alone). In tests on Al, Cu or Ru, a line moved by 0.02 eV on average and 0.07 at most with the holes twice as far apart, at the same coverage (6 holes, in PBEsol); by 0.01 eV on average and 0.02 at most with a finer k-mesh (6 holes, in PBEsol); by 0.04 eV on average and 0.14 at most with a cutoff of 600 eV and exact projectors (6 holes, in r²SCAN). At the top of a tall species the holes' distance moved one by 0.11 eV. No thicker slab of a metal was tested. No shift of a surface species from a free molecule was checked against measurements, and such a one also has the error of the face's vacuum level. The lines are for this coverage, and include the field of the species in the other cells. In three PBEsol tests outside metals, a quarter of the coverage moved a line by 0.14 to 0.37 eV, or 14 to 27% of the species' change to the vacuum level. A line also depends on its structure: bonds 0.02 Å shorter moved one molecule's Hf 4f by 0.22 eV.", "substrate": {"about": "Its own lines are of a hole in a supercell of 64 atoms of the bulk crystal, at the slab's calculated lattice. The scales' crystals have lattices of their own, so even a pure metal's line can differ a little from the one that sets its scale.", "binding_energy_eV": {"Mo 3d5/2": {"r²SCAN": 227.9, "RPBE": 227.9, "PBEsol": 227.9}}, "clean_face's_work_function_eV": {"r²SCAN": 4.63, "RPBE": 4.45, "PBEsol": 4.74}, "work_function_with_the_species_in_r²SCAN_eV": 4.47}, "lines": [{"line": "Ru 3d5/2", "atom": "Ru1", "which_is": "Ru in O2Ru, bonded to 2 O, and to 4 Mo of the surface", "atoms_like_it_with_itself": 1, "bond_lengths_ang": {"O": [2.13, 2.14], "surface Mo": [2.43, 2.43, 2.65, 2.69]}, "height_over_the_clean_face's_outermost_heavy_atom_ang": 1.7, "binding_energy_eV": {"r²SCAN": 279.24, "RPBE": 279.24, "PBEsol": 279.25}, "shifts": [{"from": "free RuO4's Ru bonded to 4 O", "eV": {"r²SCAN": -11.77, "RPBE": -11.19, "PBEsol": -10.85}, "initial-state_part_in_r²SCAN_eV": -7.45, "final-state_part_in_r²SCAN_eV": -4.32}], "in_r²SCAN": {"bader_charge_without_and_with_the_hole_e": [0.04, -0.11], "species'_gain_of_bader_electrons_with_the_hole": 1.08, "correction_for_the_hole's_images_already_included_eV": 0.0}}, {"line": "O 1s", "atom": "O2", "which_is": "O, bonded to 3 Mo of the surface", "atoms_like_it_with_itself": 2, "bond_lengths_ang": {"surface Mo": [2.0, 2.04, 2.08]}, "height_over_the_clean_face's_outermost_heavy_atom_ang": 1.3, "binding_energy_eV": {"r²SCAN": 530.16, "RPBE": 530.23, "PBEsol": 530.43}, "shifts": [{"from": "free RuO4's O bonded to Ru", "eV": {"r²SCAN": -4.53, "RPBE": -4.48, "PBEsol": -4.24}, "initial-state_part_in_r²SCAN_eV": -1.54, "final-state_part_in_r²SCAN_eV": -2.99}], "in_r²SCAN": {"bader_charge_without_and_with_the_hole_e": [-1.09, -0.76], "species'_gain_of_bader_electrons_with_the_hole": 0.7, "range_of_the_like_atoms'_initial-state_shifts_from_this_one_eV": [0.0, 0.07], "correction_for_the_hole's_images_already_included_eV": 0.0}}, {"line": "O 1s", "atom": "O3", "which_is": "O in O2Ru, bonded to Ru, and to 3 Mo of the surface", "atoms_like_it_with_itself": 2, "bond_lengths_ang": {"Ru": [2.14], "surface Mo": [2.06, 2.09, 2.18]}, "height_over_the_clean_face's_outermost_heavy_atom_ang": 1.4, "binding_energy_eV": {"r²SCAN": 530.54, "RPBE": 530.63, "PBEsol": 530.87}, "shifts": [{"from": "free RuO4's O bonded to Ru", "eV": {"r²SCAN": -4.15, "RPBE": -4.08, "PBEsol": -3.8}, "initial-state_part_in_r²SCAN_eV": -1.26, "final-state_part_in_r²SCAN_eV": -2.89}], "in_r²SCAN": {"bader_charge_without_and_with_the_hole_e": [-1.08, -0.74], "species'_gain_of_bader_electrons_with_the_hole": 0.75, "range_of_the_like_atoms'_initial-state_shifts_from_this_one_eV": [0.0, 0.15], "correction_for_the_hole's_images_already_included_eV": 0.0}}, {"line": "Mo 3d5/2", "atom": "Mo4", "which_is": "surface Mo bonded to 10 Mo, and to 2 O and Ru of the species", "atoms_like_it_with_itself": 1, "bond_lengths_ang": {"Mo": "2.64 to 3.30", "species O": [2.02, 2.09], "species Ru": [2.65]}, "height_over_the_clean_face's_outermost_heavy_atom_ang": 0.2, "binding_energy_eV": {"r²SCAN": 228.22, "RPBE": 228.17, "PBEsol": 228.17}, "shifts": [{"from": "the substrate's own line", "eV": {"r²SCAN": 0.32, "RPBE": 0.27, "PBEsol": 0.27}, "initial-state_part_in_r²SCAN_eV": 0.47, "final-state_part_in_r²SCAN_eV": -0.15}], "in_r²SCAN": {"bader_charge_without_and_with_the_hole_e": [0.74, 0.29], "correction_for_the_hole's_images_already_included_eV": 0.0}}, {"line": "Mo 3d5/2", "atom": "Mo5", "which_is": "surface Mo bonded to 10 Mo, and to O and Ru of the species", "atoms_like_it_with_itself": 3, "bond_lengths_ang": {"Mo": "2.62 to 3.41", "species O": [2.06], "species Ru": [2.43]}, "height_over_the_clean_face's_outermost_heavy_atom_ang": 0.0, "binding_energy_eV": {"r²SCAN": 227.91, "RPBE": 227.89, "PBEsol": 227.88}, "shifts": [{"from": "the substrate's own line", "eV": {"r²SCAN": 0.02, "RPBE": -0.01, "PBEsol": -0.02}, "initial-state_part_in_r²SCAN_eV": 0.01, "final-state_part_in_r²SCAN_eV": 0.01}], "in_r²SCAN": {"bader_charge_without_and_with_the_hole_e": [0.35, -0.12], "range_of_the_like_atoms'_initial-state_shifts_from_this_one_eV": [-0.02, 0.19], "correction_for_the_hole's_images_already_included_eV": 0.0}}, {"line": "Mo 3d5/2", "atom": "Mo6", "which_is": "surface Mo bonded to 10 Mo, and to 2 O of the species", "atoms_like_it_with_itself": 2, "bond_lengths_ang": {"Mo": "2.66 to 3.22", "species O": [2.04, 2.18]}, "height_over_the_clean_face's_outermost_heavy_atom_ang": 0.1, "binding_energy_eV": {"r²SCAN": 228.16, "RPBE": 228.11, "PBEsol": 228.11}, "shifts": [{"from": "the substrate's own line", "eV": {"r²SCAN": 0.26, "RPBE": 0.21, "PBEsol": 0.21}, "initial-state_part_in_r²SCAN_eV": 0.39, "final-state_part_in_r²SCAN_eV": -0.13}], "in_r²SCAN": {"bader_charge_without_and_with_the_hole_e": [0.57, 0.14], "correction_for_the_hole's_images_already_included_eV": 0.0}}, {"line": "Mo 3d5/2", "atom": "Mo7", "which_is": "surface Mo bonded to 10 Mo, and to O of the species", "atoms_like_it_with_itself": 3, "bond_lengths_ang": {"Mo": "2.66 to 3.24", "species O": [2.01]}, "height_over_the_clean_face's_outermost_heavy_atom_ang": 0.1, "binding_energy_eV": {"r²SCAN": 228.02, "RPBE": 227.98, "PBEsol": 227.98}, "shifts": [{"from": "the substrate's own line", "eV": {"r²SCAN": 0.12, "RPBE": 0.08, "PBEsol": 0.08}, "initial-state_part_in_r²SCAN_eV": 0.26, "final-state_part_in_r²SCAN_eV": -0.14}], "in_r²SCAN": {"bader_charge_without_and_with_the_hole_e": [0.28, -0.14], "range_of_the_like_atoms'_initial-state_shifts_from_this_one_eV": [-0.05, 0.08], "correction_for_the_hole's_images_already_included_eV": 0.0}}], "agreement_of_the_functionals": {"shifts_whose_sign_they_agree_on": 5, "shifts_whose_sign_they_disagree_on": 0, "other_shifts_within_0.1_eV_of_zero_in_one_or_more": 2, "their_mean_span": "0.25 eV, or 8% of the shifts' mean size"}, "clean_face's_top_atoms'_binding_energies_in_r²SCAN_eV": ["Mo bonded to 10 Mo, 0.0 Å deep: 227.71", "Mo bonded to 14 Mo, 2.1 Å deep: 228.03"], "structure": {"about": "In Å, with z along the outward normal. The atoms with lines are numbered, and the rest of the species and the slab's nearest atoms follow.", "cell_ang": [[10.891, 0.0, 0.0], [-3.63, 10.268, 0.0], [0.0, 0.0, 19.0]], "atoms": ["Ru1 0.00 0.00 0.00", "O2 1.36 -4.80 -0.48", "O3 0.28 -2.10 -0.32", "Mo4 1.75 -1.26 -1.55", "Mo5 -1.01 -1.36 -1.74", "Mo6 -0.02 -3.83 -1.62", "Mo7 4.53 -1.35 -1.68", "O 3.16 -2.26 -0.51", "O -0.30 2.08 -0.35", "Mo 0.93 -6.36 -1.65", "Mo 2.89 -3.99 -1.64", "Mo -1.74 1.24 -1.64", "Mo 1.12 1.30 -1.73", "Mo 0.13 3.77 -1.66", "Mo -3.63 -1.34 -1.76", "Mo -1.78 -2.63 -3.92", "Mo 3.67 -2.60 -3.86", "Mo -2.67 -3.90 -1.77", "Mo 0.96 -2.61 -3.81", "Mo 3.70 1.23 -1.77", "Mo 0.05 -0.04 -3.87", "Mo 5.51 -0.04 -3.90", "Mo -0.84 -5.20 -3.88", "Mo 5.55 -3.97 -1.75", "Mo 2.79 -0.05 -3.89", "Mo -2.68 -0.04 -3.91", "Mo 6.39 -2.60 -3.87", "Mo -1.74 -6.47 -1.76", "Mo 1.87 -5.18 -3.84", "Mo 6.48 1.24 -1.75", "Mo -0.85 2.53 -3.85"]}, "run_times": ["the ground state of a slab in VASP, in PBEsol and then RPBE and then r²SCAN (69 atoms): 2,215 s on 16 vCPUs (Intel Xeon).", "a core hole of a slab in VASP, in PBEsol and then RPBE and then r²SCAN, 7 runs (69 atoms): 1,828 to 3,721 s each on 16 vCPUs (AMD EPYC)."]}